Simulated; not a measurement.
{"formula": "Ag3SbTe3", "space_group": "R-3", "property": "effective masses", "method": {"name": "r²SCAN+rVV10 without spin–orbit coupling or phonons, as the bare bands' conductivity masses, averaged over each edge's carriers at 300 K", "program": "The DFT code and BoltzTraP2 26.3.1", "known_error": "In our tests against HSE06 with spin–orbit coupling, r²SCAN's mean masses were 8% off for the electrons of 12 semiconductors and 13% off for the holes of nine, which were mostly too light."}, "notes": ["A carrier's mass is the harmonic mean over directions.", "The distance to the next band is the least at one k-point, among the states within 0.1 eV of the edge.", "Spin–orbit coupling on its heavy atoms can change the masses markedly.", "Coordinates of k are in the reciprocal axes of the conventional cell.", "The remaining notes are on the crystal's structure and ground state.", "r²SCAN+rVV10 puts Cu's and Ag's filled d levels too high, so such a compound's gap is typically 0.6 to 1.1 eV too narrow, and can close."], "values": {"electron_mass_mₑ": 0.22, "electron_masses_by_direction_mₑ": {"in the ab plane": 0.21, "along c": 0.25}, "electron_density_of_states_mass_mₑ": 0.89, "effective_density_of_conduction_states_at_300_K_per_cm3": 2.1e+19, "conduction_bottom_at": "near k = (0.2, 0.17, 0.18)", "distance_to_the_next_conduction_band_eV": 0.25, "hole_mass_mₑ": 0.39, "hole_masses_by_direction_mₑ": {"in the ab plane": 0.39, "along c": 0.37}, "hole_density_of_states_mass_mₑ": 1.4, "effective_density_of_valence_states_at_300_K_per_cm3": 4e+19, "valence_top_at": "near k = (0.01, 0.2, 0.63)", "distance_to_the_next_valence_band_eV": 0.21}, "structure": {"cell": {"a": 7.657, "c": 22.46}, "sites": [["Ag", "18f", 0.0087, 0.3643, 0.3655], ["Sb", "6c", 0, 0, 0.1686], ["Te", "18f", 0.0008, 0.68, 0.4273]], "relaxed_in": "r²SCAN+rVV10", "starting_structure": "a calculated one from the Alexandria database"}, "ground_state": {"method": "r²SCAN+rVV10", "program": "dft", "energy_above_hull_meV_per_atom": 36, "magnetic_order": "none"}, "run_times": {"this_property": ["r²SCAN+rVV10 single point with band energies, 6 runs (14 atoms, 4×4×4 k-mesh): from 11 s (bands at 35 k-points) to 38 s (bands at 320 k-points) on 16 vCPUs (AMD EPYC), summing to 2.6 min.", "r²SCAN+rVV10 single point with band energies (14 atoms, 4×4×4 k-mesh, bands at 2 k-points): 20 s on 4 vCPUs (AMD EPYC).", "BoltzTraP2, band interpolation and Boltzmann transport (14 atoms, 5 bands, 780 irreducible k-points): 26 s on 4 vCPUs (Intel Xeon).", "Together these used 45 vCPU-minutes."]}}